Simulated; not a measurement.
{"material": "ZrO2 with Sc on 6.25% of the cation sites and Nb on 6.25% of the cation sites, stress-free", "series": ["Fluorite oxides with 2 Sc on cation sites and 2 Nb on cation sites, in a cell of 32 formula units, stress-free: the host changes", "ZrO2 with 2 X on cation sites and 2 Nb on cation sites, in a cell of 32 formula units, stress-free: the element X changes", "ZrO2 with n Sc on cation sites and n Nb on cation sites, in a cell of 32 formula units, stress-free: the number n changes", "ZrO2 with 2 Sc on cation sites and 2 X on cation sites, in a cell of 32 formula units, stress-free: the element X changes"], "method": "Plane-wave PAW DFT in our DFT code, with static nuclei, in a neutral periodic cell of 32 formula units, Zr28Sc2Nb2O64. Structures were searched with the learned potential PET-MAD, which also proposed the steps, and relaxed on r²SCAN+rVV10's forces at the k-point (¼, ¼, ¼). Values in r²SCAN, PBEsol and LDA are each relaxed again in that functional, on its own lattice, and HSE06's are single points on the r²SCAN+rVV10 structures. Energies, gaps and charges are taken on four k-points that include Γ, after a search for lower electronic states, which also tries spin in the main method, and in the others if the gap is narrow. A gap is between the last filled and the first empty level there, a defect's included. The smooth cutoff is centred at 570 eV, or 510 eV in HSE06. The cell's edges are free and its angles held, but for the monoclinic phase's own. The polar phase's long axis is a, its polar and spacer layers alternate along b, and its polar axis is c. Space groups are those of the pure oxides. Each phase was tested for a plateau by relaxing its atoms further, towards 0.001 eV/Å, and then its cell if they moved, and any fall of over 0.5 meV per formula unit was kept. The cations are in one fixed quasi-random arrangement. Coordinations are Hoppe's effective ones, with their weighted bond lengths. The search for the tetragonal phase leans against forms in which Hf and Zr lose their eighth bond, and of two searches for a sevenfold phase, one that keeps it whole is preferred to one that half collapses. Two cells' levels are lined up by the mean electrostatic potential at their O atoms. There is no vibrational, surface or interface energy.", "known_errors": ["The checks against measurements give mean differences, for r²SCAN+rVV10 unless another method is named. Our marks were set beforehand. A value's is in brackets, and changes between compositions or stresses have to be within 50% of their size, with 80% going the right way.", "The polar phase's lattice constants, against measured ones of HfO2 with Ce, Y or Zr and of ZrO2: 0.6% off on 16 values (mark 1%). This met our marks.", "The HSE06 gap, against a film of Hf0.5Zr0.5O2: 6% too high on 1 value (mark 10%). This met our marks.", "The tetragonal phase's energy over the monoclinic's at 0 K, against the heats of that change in hot HfO2 and ZrO2: 28% too high on 2 values (mark 30%); the change is 98% off. This missed our marks.", "Whether the dopants with which one lab found a high remanent polarisation (Y, La, Sr, Ba, Nd, Sm and Er) favour polar over monoclinic HfO2, at 6.25%, more than those with a low one (Al, Ga, In, Mg, Co and Ni): 42 of 42 pairs go the right way. This met our marks. The order within either group wasn't tested.", "Which way HfO2's phases move with more Y, Sr, Ba, Mg or Ce, against experiment: 5 of 6 go the right way. This met our marks. The wrong one is Mg's.", "Other dopants weren't checked, nor the effects of vacancies or strain.", "VASP's r²SCAN+rVV10 differs by 6% on 23 energies (of 36 meV per formula unit on average).", "In undoped crystals, on 33 energies (of 47 meV per formula unit on average), the differences from the RPA are 6% for r²SCAN+rVV10, 33% for r²SCAN, 13% for PBEsol, 35% for LDA and 50% for HSE06.", "A doped cell's stress-free phases are searched twice, the second time harder. So a lower form may remain.", "Another quasi-random arrangement of the dopants changed 84 energies between phases by 24% on average, and 28 meV per formula unit at most."], "energy_over_the_polar_phase_meV_per_formula_unit": {"monoclinic (P2₁/c)": {"r²SCAN+rVV10": -34.5, "r²SCAN": -50.1, "PBEsol": -52.9, "LDA": -40.4, "HSE06": -61.3, "methods_agree_on_the_sign": "yes"}, "antipolar orthorhombic (Pbca)": {"r²SCAN+rVV10": -11.7, "r²SCAN": -7.4, "PBEsol": -9.2, "LDA": -11.5, "HSE06": -4.5, "methods_agree_on_the_sign": "yes"}, "tetragonal (P4₂/nmc)": {"r²SCAN+rVV10": 27.5, "r²SCAN": 29.3, "PBEsol": 27.9, "LDA": 16.3, "HSE06": 30.2, "methods_agree_on_the_sign": "yes"}}, "lowest_of_these": {"r²SCAN+rVV10": "monoclinic", "r²SCAN": "monoclinic", "PBEsol": "monoclinic", "LDA": "monoclinic", "HSE06": "monoclinic"}, "r²SCAN+rVV10_over_the_polar_phase_in_two_other_quasi_random_arrangements_searched_once_meV_per_formula_unit": [{"monoclinic": -37.9, "antipolar": -12.9, "tetragonal": 18.2}, {"monoclinic": -34.7, "antipolar": -13.4, "tetragonal": 33.0, "Pbcn": 91.2}], "changes": {"from": "ZrO2, stress-free", "the monoclinic (P2₁/c) phase's energy over the polar phase's, in meV per formula unit": {"r²SCAN+rVV10": -0.3, "r²SCAN": 0.3, "PBEsol": -0.2, "LDA": -0.9, "HSE06": 1.4, "methods_agree_on_the_sign": "too close to tell"}, "the antipolar orthorhombic (Pbca) phase's energy over the polar phase's, in meV per formula unit": {"r²SCAN+rVV10": 2.1, "r²SCAN": 2.6, "PBEsol": 2.0, "LDA": 1.7, "HSE06": 2.9, "methods_agree_on_the_sign": "too close to tell"}, "the tetragonal (P4₂/nmc) phase's energy over the polar phase's, in meV per formula unit": {"r²SCAN+rVV10": 0.7, "r²SCAN": -1.1, "PBEsol": 1.9, "LDA": 6.2, "HSE06": -1.5, "methods_agree_on_the_sign": "too close to tell"}, "the polar phase's gap, in eV": {"r²SCAN+rVV10": -0.8, "r²SCAN": -0.79, "PBEsol": -0.69, "LDA": -0.71, "HSE06": -0.82, "methods_agree_on_the_sign": "yes"}, "the polar phase's last filled and first empty levels, in eV": {"HSE06": [0.05, -0.77]}}, "phases": {"polar orthorhombic (Pca2₁)": {"search": "PET-MAD relaxed 51 starts, of which 51 kept this phase, and r²SCAN+rVV10 refined 2.", "r²SCAN+rVV10": {"a_b_c_A": [5.26, 5.044, 5.071], "volume_per_cation_site_A3": 33.63, "by_element": {"Sc": {"coordination": 6.6, "bond_A": 2.156, "bader_charge_e": 2.13}, "Zr": {"coordination": 6.7, "bond_A": 2.144, "bader_charge_e": 2.69}, "Nb": {"coordination": 6.5, "bond_A": 2.043, "bader_charge_e": 2.88}, "O": {"coordination": 3.4, "bond_A": 2.135, "bader_charge_e": -1.33}}, "mean_anion_shifts_from_fluorite_A": {"tetragonal_along_a": 0.359, "polar_along_c": 0.286, "antipolar_along_c": 0.281}, "rms_shift_from_the_pure_phase_A": 0.05}, "r²SCAN": {"a_b_c_A": [5.277, 5.055, 5.085]}, "PBEsol": {"a_b_c_A": [5.246, 5.034, 5.059]}, "LDA": {"a_b_c_A": [5.201, 4.999, 5.018]}, "gap_eV": {"r²SCAN+rVV10": 3.6, "r²SCAN": 3.61, "PBEsol": 3.18, "LDA": 3.19, "HSE06": 4.7}}, "monoclinic (P2₁/c)": {"search": "PET-MAD relaxed 51 starts, of which 51 kept this phase, and r²SCAN+rVV10 refined 2.", "r²SCAN+rVV10": {"a_b_c_A": [5.276, 5.111, 5.216], "angles_deg": [90.0, 90.0, 99.2], "volume_per_cation_site_A3": 34.72, "by_element": {"Sc": {"coordination": 6.5, "bond_A": 2.15, "bader_charge_e": 2.13}, "Zr": {"coordination": 6.7, "bond_A": 2.14, "bader_charge_e": 2.68}, "Nb": {"coordination": 6.5, "bond_A": 2.045, "bader_charge_e": 2.88}, "O": {"coordination": 3.4, "bond_A": 2.134, "bader_charge_e": -1.33}}}, "r²SCAN": {"a_b_c_A": [5.317, 5.136, 5.209], "angles_deg": [90.0, 90.0, 99.4]}, "PBEsol": {"a_b_c_A": [5.282, 5.111, 5.195], "angles_deg": [90.0, 90.0, 99.6]}, "LDA": {"a_b_c_A": [5.225, 5.068, 5.166], "angles_deg": [90.0, 90.0, 99.5]}, "gap_eV": {"r²SCAN+rVV10": 3.55, "r²SCAN": 3.51, "PBEsol": 3.08, "LDA": 3.12, "HSE06": 4.61}, "last_filled_and_first_empty_levels'_shifts_from_the_polar_phase_eV": {"HSE06": [-0.01, -0.1]}}, "antipolar orthorhombic (Pbca)": {"search": "PET-MAD relaxed 51 starts, of which 51 kept this phase, and r²SCAN+rVV10 refined 2.", "r²SCAN+rVV10": {"a_b_c_A": [5.246, 5.015, 5.071], "volume_per_cation_site_A3": 33.35, "by_element": {"Sc": {"coordination": 6.8, "bond_A": 2.167, "bader_charge_e": 2.14}, "Zr": {"coordination": 6.8, "bond_A": 2.147, "bader_charge_e": 2.69}, "Nb": {"coordination": 6.7, "bond_A": 2.052, "bader_charge_e": 2.88}, "O": {"coordination": 3.4, "bond_A": 2.138, "bader_charge_e": -1.33}}}, "r²SCAN": {"a_b_c_A": [5.255, 5.028, 5.085]}, "PBEsol": {"a_b_c_A": [5.234, 5.005, 5.059]}, "LDA": {"a_b_c_A": [5.196, 4.969, 5.018]}, "gap_eV": {"r²SCAN+rVV10": 3.62, "r²SCAN": 3.6, "PBEsol": 3.18, "LDA": 3.2, "HSE06": 4.72}, "last_filled_and_first_empty_levels'_shifts_from_the_polar_phase_eV": {"HSE06": [-0.13, -0.11]}}, "tetragonal (P4₂/nmc)": {"search": "PET-MAD relaxed 51 starts, of which 51 kept this phase, and r²SCAN+rVV10 refined 3.", "r²SCAN+rVV10": {"a_b_c_A": [5.2, 5.075, 5.07], "volume_per_cation_site_A3": 33.45, "by_element": {"Sc": {"coordination": 6.5, "bond_A": 2.171, "bader_charge_e": 2.14}, "Zr": {"coordination": 6.6, "bond_A": 2.15, "bader_charge_e": 2.7}, "Nb": {"coordination": 4.5, "bond_A": 1.942, "bader_charge_e": 2.85}, "O": {"coordination": 3.2, "bond_A": 2.136, "bader_charge_e": -1.34}}, "rms_shift_from_the_pure_phase_A": 0.09, "share_of_Hf_and_Zr_with_eight_bonds_of_those_that_vacancies_allow": 1}, "r²SCAN": {"a_b_c_A": [5.226, 5.086, 5.082]}, "PBEsol": {"a_b_c_A": [5.178, 5.063, 5.058]}, "LDA": {"a_b_c_A": [5.108, 5.026, 5.019]}, "gap_eV": {"r²SCAN+rVV10": 3.79, "r²SCAN": 3.79, "PBEsol": 3.35, "LDA": 3.29, "HSE06": 4.89}, "last_filled_and_first_empty_levels'_shifts_from_the_polar_phase_eV": {"HSE06": [-0.17, 0.02]}}, "non-polar orthorhombic (Pbcn)": {"search": "PET-MAD relaxed 51 starts, of which 51 kept this phase, and r²SCAN+rVV10 refined 2.", "not_found": "In r²SCAN+rVV10 it relaxed to a structure nearer to the tetragonal phase. It ended 0.09 Å rms from the pure tetragonal phase, with 0 atoms over 0.7 Å from its sites, and 4% of the way to the antipolar phase. That end lies at +27.5 meV per formula unit from the polar phase."}}, "r²SCAN+rVV10_structure_of_the_polar_phase": {"cell_A": [[10.52, 0.0, 0.0], [0.0, 10.088, 0.0], [0.0, 0.0, 10.141]], "fractional_positions": {"Sc": "0.0164 0.0088 0.0021; 0.5192 0.5043 0.5023", "Zr": "0.0165 0.0091 0.4991; 0.9840 0.2399 0.2487; 0.9862 0.2391 0.7504; 0.0143 0.5086 0.0012; 0.0138 0.5082 0.4997; 0.9845 0.7444 0.2517; 0.9828 0.7434 0.7527; 0.2335 0.0095 0.2471; 0.2332 0.0083 0.7513; 0.2627 0.2394 0.9965; 0.2674 0.2425 0.4986; 0.2340 0.5074 0.7505; 0.2664 0.7446 0.9970; 0.2643 0.7403 0.5001; 0.5140 0.0087 0.0019; 0.5139 0.0074 0.4976; 0.4867 0.2446 0.2547; 0.4853 0.2409 0.7495; 0.5152 0.5085 0.9982; 0.4853 0.7392 0.2504; 0.7355 0.0099 0.2488; 0.7379 0.0087 0.7543; 0.7663 0.2413 0.0007; 0.7652 0.2420 0.5015; 0.7330 0.5100 0.2509; 0.7332 0.5079 0.7487; 0.7680 0.7449 0.0002; 0.7631 0.7404 0.4994", "Nb": "0.2340 0.5100 0.2493; 0.4841 0.7379 0.7448", "O": "0.1340 0.1487 0.1265; 0.1175 0.1446 0.3751; 0.1346 0.1431 0.6245; 0.1197 0.1461 0.8740; 0.0691 0.4160 0.1876; 0.1866 0.4132 0.4225; 0.0676 0.4086 0.6784; 0.1841 0.4118 0.9315; 0.1417 0.6400 0.1300; 0.1154 0.6425 0.3747; 0.1351 0.6421 0.6259; 0.1150 0.6442 0.8779; 0.0686 0.9089 0.1824; 0.1850 0.9087 0.4296; 0.0691 0.9072 0.6775; 0.1847 0.9096 0.9289; 0.3832 0.1151 0.1266; 0.3666 0.1032 0.3757; 0.3842 0.1031 0.6260; 0.3669 0.1041 0.8764; 0.3116 0.3531 0.1860; 0.4338 0.3370 0.4325; 0.3162 0.3398 0.6804; 0.4316 0.3406 0.9309; 0.3813 0.6025 0.1263; 0.3565 0.6043 0.3697; 0.3893 0.6101 0.6265; 0.3678 0.6085 0.8720; 0.3212 0.8445 0.1729; 0.4332 0.8367 0.4309; 0.3203 0.8345 0.6860; 0.4381 0.8370 0.9216; 0.6338 0.1450 0.1264; 0.6160 0.1434 0.3760; 0.6340 0.1363 0.6268; 0.6145 0.1446 0.8771; 0.5654 0.4101 0.1785; 0.6849 0.4075 0.4281; 0.5688 0.4070 0.6823; 0.6838 0.4132 0.9316; 0.6327 0.6445 0.1227; 0.6159 0.6444 0.3749; 0.6300 0.6477 0.6284; 0.6104 0.6493 0.8703; 0.5653 0.9106 0.1825; 0.6829 0.9107 0.4333; 0.5615 0.8975 0.6854; 0.6836 0.9137 0.9351; 0.8825 0.1062 0.1255; 0.8666 0.1065 0.3755; 0.8856 0.1042 0.6259; 0.8645 0.1099 0.8740; 0.8191 0.3431 0.1798; 0.9358 0.3381 0.4324; 0.8170 0.3394 0.6812; 0.9358 0.3407 0.9321; 0.8864 0.6089 0.1261; 0.8657 0.6050 0.3763; 0.8826 0.6059 0.6259; 0.8640 0.6053 0.8765; 0.8150 0.8392 0.1831; 0.9330 0.8394 0.4317; 0.8143 0.8400 0.6815; 0.9318 0.8414 0.9287"}}, "run_times": ["one phase's search with PET-MAD, and its r²SCAN+rVV10 relaxations in our DFT code, 3 runs (96 atoms): 178 to 463 s each on 4 vCPUs (AMD EPYC).", "one phase's search with PET-MAD, and its r²SCAN+rVV10 relaxations in our DFT code, 17 runs (96 atoms): 148 to 383 s each on 8 vCPUs (AMD EPYC).", "tighter r²SCAN+rVV10 relaxations of the phases in our DFT code, 13 runs (96 atoms): 41 to 930 s each on 8 vCPUs (AMD EPYC, Intel Xeon).", "r²SCAN+rVV10 single points in our DFT code, with a search for lower electronic states and Bader charges (96 atoms): 791 s on 16 vCPUs (AMD EPYC).", "the phases, bands and saddle relaxed again in r²SCAN, in our DFT code, with steps from PET-MAD (96 atoms): 1,346 s on 8 vCPUs (AMD EPYC).", "tighter r²SCAN relaxations of the phases in our DFT code (96 atoms): 365 s on 8 vCPUs (Intel Xeon).", "r²SCAN single points in our DFT code, with a search for lower electronic states (96 atoms): 361 s on 16 vCPUs (AMD EPYC).", "the phases, bands and saddle relaxed again in PBEsol, in our DFT code, with steps from PET-MAD (96 atoms): 1,036 s on 8 vCPUs (AMD EPYC).", "tighter PBEsol relaxations of the phases in our DFT code (96 atoms): 162 s on 8 vCPUs (AMD EPYC).", "PBEsol single points in our DFT code, with a search for lower electronic states (96 atoms): 130 s on 16 vCPUs (AMD EPYC).", "the phases, bands and saddle relaxed again in LDA, in our DFT code, with steps from PET-MAD (96 atoms): 1,784 s on 8 vCPUs (AMD EPYC).", "tighter LDA relaxations of the phases in our DFT code (96 atoms): 112 s on 8 vCPUs (AMD EPYC).", "LDA single points in our DFT code, with a search for lower electronic states (96 atoms): 91 s on 16 vCPUs (AMD EPYC).", "HSE06 single points in our DFT code, with a search for lower electronic states (96 atoms): 61 s on one H200.", "r²SCAN+rVV10 single points in our DFT code, with a search for lower electronic states, 3 runs (96 atoms): 73 to 140 s each on 16 vCPUs (AMD EPYC).", "HSE06 single points in our DFT code, with a search for lower electronic states (96 atoms): 61 s on one H100."]}